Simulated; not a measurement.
{"formula": "Ca2YAg3", "space_group": "Cmmm", "property": "optical response and colour of a metal", "method": {"name": "r²SCAN", "program": "dft", "known_error": "In our tests on 21 metals, its reflectance near 633 nm missed the measured one by 4 percentage points in the median, but by 19 to 28 in copper, TiN and AuAl₂, and in an earlier test by 38 in VN."}, "notes": ["The spectrum is that of independent particles, without local fields or spin–orbit coupling. The free electrons' damping isn't calculated, but taken as 0.1 eV. The transitions between bands are smeared by 0.1 eV, and their lifetimes, which would smooth peaks and dips, are left out.", "A reflectance is a flat surface's at normal incidence, and the colour is that of its mirror reflection in daylight. They and ε are means over polarisations. The film is free-standing and has that mean ε, and the sunlight is AM1.5G. The sphere is far smaller than the wavelength, and a value for a range is a mean over photon energy. The dip is the lowest clear local minimum from 390 to 750 nm, and its place is only rough.", "r²SCAN puts the filled d bands of Ag too high, so any transitions from them begin too low, in a true metal by some tenths of an eV.", "The lowest plasmon is taken as the first energy at which ε₁ rises through zero with an ε₂ under 2, or under 5 if that zero is sharp. The strongest peak of energy loss can lie far higher."], "structure": {"cell": {"a": 5.176, "b": 15.669, "c": 3.622}, "sites": [["Ca", "4i", 0, 0.3323, 0], ["Y", "2a", 0, 0, 0], ["Ag", "2c", 0.5, 0, 0.5], ["Ag", "4j", 0, 0.1581, 0.5]], "relaxed_in": "r²SCAN", "starting_structure": "a calculated one from the Alexandria database"}, "values": {"unscreened_plasma_energy_of_free_electrons_eV": 4.93, "least_unscreened_plasma_energy_over_polarisations_eV": 4.0, "polarisation_of_plasmon_and_onset": "along c", "lowest_plasmon_eV": 7.25, "interband_onset_eV": null, "reflectance_percent": {"450 nm": 40, "550 nm": 57, "633 nm": 47, "650 nm": 48}, "permittivity_at_633_nm": {"ε1": -2.8, "ε2": 7.3}, "dip_in_reflectance": {"wavelength_nm": 630, "reflectance_percent": 47}, "interband_ε2": {"0.5 eV": 85, "0.75 eV": 32, "1 eV": 13, "1.25 eV": 6.0, "1.5 eV": 3.9, "2 eV": 7.8, "3 eV": 4.2, "5 eV": 3.4}, "plasmonic_quality_−ε1/ε2_at_633_nm": 0.38, "colour_CIELAB": {"L*": 78, "a*": -9, "b*": 13, "C*": 16}, "sunlight_absorbed_by_an_opaque_piece_percent": 32, "daylight_through_a_10_nm_film_percent": 50, "width_of_hyperbolic_range_eV": 0.0, "absorption_of_a_small_sphere_in_water_um2_per_um3": {"400 to 700 nm": 44, "700 to 1350 nm": 7.0}, "mean_interband_ε2_from_800_to_2500_nm": 23}, "ground_state": {"method": "r²SCAN", "program": "dft", "energy_above_hull_meV_per_atom": 19, "magnetic_order": "none"}, "notes_on_the_results": {"notes": ["The free electrons' plasma energy is 4.93 eV (5.1 along a, 4.0 along b and 5.5 along c). The plasmon is given for light polarised along c, where the crystal conducts best. That polarisation's ε₁ first rises through zero at 3.43 eV, but with an ε₂ of 4.4 that is too damped to count as a plasmon. With such a loss a zero counts only if its width is under a fifth of its energy, and this one's width is 1.97 eV. The lowest zero that is sharp, or has little loss, is the plasmon at 7.25 eV. By axis, the lowest plasmons are: 7.10 eV (a zero at 3.11 eV is too damped) along a, 7.07 eV (a zero at 3.07 eV is too damped) along b and 7.25 eV (a zero at 3.43 eV is too damped) along c.", "Up to 8 eV, the mean ε₂ of the transitions between bands has local peaks of 8.6 at 2.1 eV, 5.9 at 4.5 eV and 4.7 at 6.2 eV. For light polarised along c, the ε₂ of the transitions between bands is already over 1 at 0.3 eV, the lowest energy that is looked at, so no onset is given. A clear window, in which it stays under 1 just above the plasmon, is looked for only where the plasmon lies under 5 eV.", "At 633 nm, depending on the polarisation, it reflects 45% along a, 53% along b and 44% along c, a contrast of 9 points.", "Between 0.5 and 5 eV, a small sphere of it in water absorbs with its most prominent peak at 4.88 eV, where its cross-section for each volume is 96 μm² per μm³ and ε is −1.3 + 3.8i for the polarisation that absorbs most. The sphere's plasmon needs ε₁ near −3.5 and a small ε₂.", "From 3.08 eV to 3.43 eV, ε₁ is negative for one polarisation and positive for another, and that is the widest of several such stretches. But to count as hyperbolic it has to be larger in size than ε₂ in both, and no such range is 0.05 eV wide. Within that stretch it comes nearest at 3.32 eV, where ε is 0.49 + 4.8i along a, 0.46 + 4.8i along b and −0.37 + 4.7i along c."]}, "run_times": {"this_property": ["r²SCAN single point with independent-particle optics (6 atoms, 384 k-points, 192-point k-mesh for the optics, 103 bands, k·p interpolation between the k-points): 49 s on 4 vCPUs (Intel Xeon)."]}}